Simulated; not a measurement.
{"formula": "YMgAu2Ga2", "space_group": "P-3m1", "property": "electric field gradients and quadrupole couplings", "method": {"name": "r²SCAN", "program": "dft", "known_error": "These runs use's own PAW data, which differ from the ground state's."}, "notes": ["The gradients are for atoms at rest. Vzz is the tensor's principal value of largest size. A coupling is the size of eQVzz/h, for the isotope's tabulated quadrupole moment Q (Stone, IAEA, INDC(NDS)-0833, 2021).", "Spin–orbit coupling is left out, which can move the gradients at and beside Au. In our tests it moved some heavy elements' by next to nothing, and Bi's in Bi₂Se₃ by over half."], "caution": "Some of these results are doubtful; see the notes after them.", "values": {"sites": {"Y": {"Vzz_1e21_V_per_m2": -1.77, "asymmetry": 0.0}, "Mg": {"Vzz_1e21_V_per_m2": 0.04}, "Au": {"Vzz_1e21_V_per_m2": 22.6, "asymmetry": 0.0, "Vzz_axis": "along c", "isotope": "197Au", "quadrupole_coupling_size_MHz": 299, "highest_NQR_line_MHz": 149}, "Ga": {"Vzz_1e21_V_per_m2": 10.4, "asymmetry": 0.0, "isotope": "69Ga", "quadrupole_coupling_size_MHz": 43.1, "highest_NQR_line_MHz": 21.5}}}, "structure": {"cell": {"a": 4.427, "c": 6.805}, "sites": [["Y", "1a", 0, 0, 0], ["Mg", "1b", 0, 0, 0.5], ["Au", "2d", "1/3", "2/3", 0.2809], ["Ga", "2d", "1/3", "2/3", 0.723]], "relaxed_in": "r²SCAN", "starting_structure": "a calculated one from the Alexandria database"}, "ground_state": {"method": "r²SCAN", "program": "dft", "energy_above_hull_meV_per_atom": 7, "magnetic_order": "none"}, "notes_on_the_results": {"notes": ["By Löwdin's projections in the DFT code, Au's d orbitals hold 9.59 electrons, and dxy + dx²−y² − (dxz + dyz)/2 − dz² is −0.05, with z along the axis of Vzz. These counts move charge from anions to cations, so they compare only between sites with like neighbours, and to about 0.03 electron. A positive imbalance makes Vzz more positive, but uneven p orbitals, which aren't counted, often outweigh it.", "The gradient at Au is less sure than the known error says. Those of linear gold(I) were 11 to 38% too small, and those of square-planar gold(III) up to 1.9 mm/s off, most of all where the measured one is near zero.", "At Y, Mg and Ga, a coarser mesh of k-points may change the gradient by up to a quarter, or by 0.04 × 10²¹ V/m² where it is small.", "At Mg the asymmetry comes out as 0.00, and 25Mg's coupling and highest NQR line as 0.192 and 0.058 MHz. Only Vzz is given as a value, and it shows only that the gradient is near zero, since in a metal so small a one may be mostly the k-mesh's noise."]}, "run_times": {"this_property": ["r²SCAN single point with electric field gradients (6 atoms, 3,600 k-points): 58 s on 4 vCPUs (Intel Xeon).", "r²SCAN single point with electric field gradients on a coarser k-mesh as a check (6 atoms, 2,250 k-points): 46 s on 4 vCPUs (Intel Xeon).", "r²SCAN single point (6 atoms, 972 k-points): 21 s on 4 vCPUs (AMD EPYC).", "Together these used 8.3 vCPU-minutes."]}}